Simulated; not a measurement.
{"formula": "BaZnF4", "space_group": "Cmc2_1", "property": "electronic permittivity and Born charges", "method": {"name": "HSE06 perturbation theory, with the ions held, on the structure from r²SCAN", "program": "dft", "known_error": "In our tests of HSE06 on 19 crystals without moments, the electronic permittivity was typically 2% from the measured one, and at worst 35% too low."}, "notes": ["The indices and the reflectance, at normal incidence, hold well below the gap and above the vibrations, and the polarisability is by Clausius and Mossotti's relation. A single permittivity is a mean over directions, and the single index and the reflectance follow from the mean electronic permittivity. The principal indices are listed lowest first, and the birefringence is their spread.", "Tensors have x along a and y in the plane of a and b, and a Born tensor is that of the atom at its site's listed position, with a row for each direction of the field. An element's sites are numbered in the structure's order.", "The structure's stability wasn't tested in HSE06.", "The remaining notes are on the crystal's structure and ground state.", "The gap of a halide in r²SCAN is typically 25 to 35% too narrow, by our tests."], "values": {"electronic_permittivity": 2.32, "refractive_index": 1.52, "principal_refractive_indices": [1.506, 1.526, 1.536], "birefringence": 0.03, "reflectance_below_the_gap": 0.043, "electronic_polarisability_Å3_per_formula_unit": 6.48, "electronic_permittivity_tensor": [[2.36, 0, 0], [0, 2.27, 0], [0, 0, 2.33]], "born_charges_e": [{"site": "Ba", "mean": 2.64, "tensor": [[2.83, 0, 0], [0, 2.46, 0.2], [0, 0.18, 2.62]]}, {"site": "Zn", "mean": 2.27, "tensor": [[2.27, 0, 0], [0, 2.21, -0.04], [0, -0.03, 2.33]]}, {"site": "F1", "mean": -1.23, "tensor": [[-1.67, 0, 0], [0, -0.91, -0.09], [0, -0.09, -1.11]]}, {"site": "F2", "mean": -1.24, "tensor": [[-1.15, 0, 0], [0, -1.37, -0.09], [0, -0.11, -1.2]]}, {"site": "F3", "mean": -1.23, "tensor": [[-1.25, 0, 0], [0, -1.06, -0.09], [0, -0.08, -1.38]]}, {"site": "F4", "mean": -1.21, "tensor": [[-1.03, 0, 0], [0, -1.33, -0.27], [0, -0.27, -1.26]]}]}, "measured": ["Measured: refractive index 1.499 (at 1060 nm, least principal value).", "Measured: refractive index 1.5144 (at 589 nm, middle principal value).", "Measured: refractive index 1.507 (at 1060 nm, middle principal value)."], "structure": {"cell": {"a": 4.212, "b": 14.497, "c": 5.823}, "sites": [["Ba", "4a", 0, 0.1463, 0], ["Zn", "4a", 0, 0.4122, 0.0375], ["F", "4a", 0, 0.0777, 0.5483], ["F", "4a", 0, 0.3012, 0.2394], ["F", "4a", 0, 0.3312, 0.767], ["F", "4a", 0, 0.4718, 0.3615]], "relaxed_in": "r²SCAN", "starting_structure": "a measured one from the Crystallography Open Database"}, "ground_state": {"method": "r²SCAN", "program": "dft", "energy_above_hull_meV_per_atom": 2, "magnetic_order": "none"}, "run_times": {"this_property": ["HSE06 single point (12 atoms, 20 k-points): 12 s on 16 vCPUs (AMD EPYC).", "HSE06 DFPT permittivity and Born charges with their ground state (12 atoms, 20 k-points): 2.6 min on 16 vCPUs (AMD EPYC).", "Together these used 45 vCPU-minutes."]}}